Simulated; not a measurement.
{"formula": "LaYCo8B2", "space_group": "P6/mmm", "property": "magnetic ground state among collinear orders", "method": {"name": "r²SCAN", "program": "dft", "known_error": "On metals of V to Ni other than oxides and halides in our tests, it told rightly whether a magnet has a net moment or is an antiferromagnet in 82 of 96, made strong magnets' net moments 14% too large on average, and gave moments to 13 of 22 that have no magnetic order. Its competing phases and elements may have used any of our builds. Put on one zero, their energies agreed within 0.13 meV per atom in nine of ten, but about one magnetic run in fifty ended in another state."}, "notes": ["The moments are spins alone, and a site's is that within a sphere whose radius is about 0.4 of its atom's shortest bond.", "A label such as Co1 counts that element's sites, in the structure's order.", "Moments that are too large can reverse the polarisation's sign, as they do in iron.", "r²SCAN puts the magnetic metals Cr, Fe and Co too low in energy beside many of their compounds, so one that has been made can seem unstable, most of all where that element is among its competing phases.", "In our tests r²SCAN made most magnetic metals' net moments too large, a few by over half. A weak moment can be several times too large, and even a large one may not be real."], "caution": "Some of these results are doubtful; see the notes after them.", "structure": {"cell": {"a": 5.074, "c": 6.805}, "sites": [["La", "1a", 0, 0, 0], ["Y", "1b", 0, 0, 0.5], ["Co", "2c", "1/3", "2/3", 0], ["Co", "6i", 0.5, 0, 0.2905], ["B", "2d", "1/3", "2/3", 0.5]], "relaxed_in": "r²SCAN", "starting_structure": "a calculated one from the Materials Project"}, "values": {"magnetic_order": "ferromagnetic", "kind_of_order_is_decided_in_this_method": true, "net_moment_μB_per_formula_unit": 8.59, "magnetisation_T": 0.66, "site_moments_μB": {"La": -0.2, "Y": -0.22, "Co1": 1.9, "Co2": [1.3, 1.03], "B": -0.08}, "spin_polarisation_at_fermi_level_percent": -43, "list_of_orders": [{"order": "parallel spins", "energy_meV_per_magnetic_atom": 0}, {"order": "parallel spins with another filling of the orbitals", "energy_meV_per_magnetic_atom": 5.5}, {"order": "spins opposed in none of the Co1–Co2 pairs at 2.44 Å, none at 2.47 Å and half of the Co2–Co2 pairs at 2.83 Å", "energy_meV_per_magnetic_atom": 6.8}]}, "ground_state": {"method": "r²SCAN", "program": "dft", "energy_above_hull_meV_per_atom": 75}, "notes_on_the_results": {"notes": ["By their coarse meshes of k-points, the list's energies can be several meV off.", "The polarisation is averaged over about 0.1 eV, and is negative since it favours the minority spin.", "This is the lowest state found from 30 collinear starts. The list's distances and energies, per Co, are from rougher runs with fewer k-points, on the structure relaxed from parallel spins. With the two compared states relaxed and with the full k-points, the best other state of short period (spins opposed in none of the Co1–Co2 pairs at 2.44 Å, none at 2.47 Å and all of Co2–Co2 at 2.83 Å) lies 9.7 meV per Co higher. An order that turns over less often, as with two layers up and two down, or unevenly, as with one spin in four, lies closer to parallel spins, at +5.9 meV per Co with the full k-points, but isn't counted as the best other state. The list leaves out further states, from +12.9 up.", "In its magnetic order, a distortion strains the crystal by up to 1.4% and shifts atoms by up to 0.02 Å, which is averaged out in the structure that is given.", "The search for the ground state has two passes, and its times and messages cover both. That descent is used where it ends clearly lower. The competing phases had no such descent, so a magnetic one may have a lower state too, which would raise the crystal against it. Other runs, those with parallel spins too, may have ended in higher fillings of the orbitals with no warning, so the differences between the magnetic orders can be off either way.", "The filling of the orbitals can lower the symmetry, and so split sites and k-points that would be equivalent. The space group, polarity and names of k-points here are those of the structure with any slight distortion averaged out. To within 0.01 Å, the relaxed atoms themselves have the space group Cmmm."]}}